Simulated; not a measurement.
{"formula": "C6H4Cu2N2S2", "space_group": "Ama2", "property": "spin–orbit splittings at the band edges", "method": {"name": "r²SCAN with spin–orbit coupling", "program": "dft", "known_error": "In our tests on 11 semiconductors with no atom heavier than tellurium, r²SCAN's split-off energies were typically 5% under the measured ones (in Carrier and Wei, arXiv:cond-mat/0403409), while its gaps are usually too narrow, and its spin splittings have had only one test against measurement (Sakano et al., arXiv:1205.3005)."}, "notes": ["The bands, and so the gap, were made self-consistent with spin–orbit coupling, with no atom moved.", "Coordinates of k are in the reciprocal axes of the conventional cell.", "The remaining notes are on the crystal's structure and ground state.", "r²SCAN+rVV10 puts Cu's and Ag's filled d levels too high, so such a compound's gap is typically 0.6 to 1.1 eV too narrow, and can close."], "structure": {"cell": {"a": 7.119, "b": 8.472, "c": 12.84}, "sites": [["Cu", "4a", 0, 0, 0], ["Cu", "4b", 0.25, 0.1374, 0.4354], ["C", "4a", 0, 0, 0.237], ["C", "4b", 0.25, 0.1219, 0.7639], ["C", "4b", 0.25, 0.1662, 0.6605], ["C", "4b", 0.25, 0.353, 0.207], ["C", "4b", 0.25, 0.4077, 0.1056], ["C", "4b", 0.25, 0.4616, 0.2884], ["N", "4a", 0, 0, 0.1456], ["N", "4b", 0.25, 0.0621, 0.5814], ["H", "4b", 0.25, 0.2115, 0.8241], ["H", "4b", 0.25, 0.2274, 0.222], ["H", "4b", 0.25, 0.2896, 0.6391], ["H", "4b", 0.25, 0.3257, 0.0405], ["S", "4a", 0, 0, 0.3645], ["S", "4b", 0.25, 0.4006, 0.4202]], "relaxed_in": "r²SCAN+rVV10", "starting_structure": "a measured one from the Crystallography Open Database"}, "values": {"r²SCAN_gap_without_the_coupling_eV": 1.55, "r²SCAN_gap_with_the_coupling_eV": 1.55, "valence_top_at": "near k = (0, 0, 0.75)", "conduction_bottom_at": "zone-boundary point k = (0, 0, 1)", "valence_spin_splitting_meV": 0, "conduction_spin_splitting_meV": 0, "conduction_spin_splitting_coefficient_α_eV_Å": "under 0.05"}, "ground_state": {"method": "r²SCAN+rVV10", "program": "dft", "energy_above_hull_meV_per_atom": 237, "magnetic_order": "none"}, "notes_on_the_results": {"notes": ["Without the coupling, neither edge is a threefold level that lies clear of the other bands, so no split-off energy is given.", "Spins at the valence edge: the band's two branches lie within 1 meV of each other. The edge lies 0.122 Å⁻¹ from the zone-boundary point k = (0, 0, 1), where time reversal makes them meet, and 7.3 meV higher than the band there. That is more than the splitting, so the edge has been moved by something else, and no linear coefficient describes it. Close to that point the band's branches part by 2αk, with α of 0.08 eV Å along [1 0 0], under 0.05 along [0 1 0], and next to nothing at right angles to both, which doesn't count as the edge's.", "Spins at the conduction edge: the band's two branches lie within 1 meV of each other. Near the zone-boundary point k = (0, 0, 1) they have no splitting that is linear in k, or one with a coefficient under 0.05 eV Å. The fit gives about 0.016, which is too small to be resolved here."]}, "run_times": {"this_property": ["r²SCAN single point (32 atoms, 36 k-points): 26 s on 4 vCPUs (AMD EPYC).", "r²SCAN single point (32 atoms, 96 k-points): 29 s on 16 vCPUs (Intel Xeon).", "r²SCAN single point with band energies, 2 runs (32 atoms, 36 k-points): 11 s (bands at 12 k-points) and 17 s (bands at 56 k-points) on 16 vCPUs (AMD EPYC).", "r²SCAN+SOC single point with band energies (32 atoms, 36 k-points, with a search for the band edges over many further k-points): 76 s on 16 vCPUs (AMD EPYC).", "Together these used 37 vCPU-minutes."]}}